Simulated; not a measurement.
{"formula": "CaMn2O4", "space_group": "Pbcm", "property": "the elastic constants, and the bulk, shear and Young's moduli, in HSE06+D3", "method": {"name": "small strains in HSE06, starting from the crystal as relaxed in HSE06+D3", "program": "dft", "run_in": "HSE06+D3", "as_run": ["The DFT code strained the relaxed crystal in HSE06+D3. Its stresses aren't corrected for its coarse k-mesh, since we make no such correction for a magnetic insulator."], "in_general": "The crystal is relaxed in HSE06, with D3 dispersion if its ground state is in HSE06+D3 or has layers, chains or molecules, and strained slightly along each independent direction, in its magnetic order. Each cell's atoms are relaxed on a coarse k-mesh, and r²SCAN's change of stress on a fine one corrects for that, except in magnetic, correlated or nearly gapless insulators. The moduli are Hill's means at 0 K. The DFT code relaxes the crystal and each strained cell's atoms, and gives the stresses. Our own scripts combine them and fit the constants."}, "notes": ["The DFT code strained the relaxed crystal in HSE06+D3. Its stresses aren't corrected for its coarse k-mesh, since we make no such correction for a magnetic insulator."], "structure": {"cell": {"a": 3.129, "b": 9.886, "c": 9.606}, "sites": [["Ca", "4d", 0.1825, 0.148, 0.25], ["Mn", "8e", 0.2974, 0.6124, 0.5683], ["O", "4c", 0.0921, 0.25, 0], ["O", "4d", 0.3082, 0.8167, 0.25], ["O", "8e", 0.3012, 0.5271, 0.1077]], "relaxed_in": "HSE06+D3", "starting_structure": "a measured one from the Crystallography Open Database"}, "values": {"bulk_modulus_in_HSE06+D3_in_GPa": 137, "shear_modulus_in_HSE06+D3_in_GPa": 86, "Young's_modulus_in_HSE06+D3_in_GPa": 213}, "notes_on_the_results": {"notes": ["Elastic constants in GPa (atoms relaxed under strains of about 1%, x along a and y in the plane of a and b): C₁₁ = 215, C₁₂ = 63.3, C₁₃ = 65.4, C₂₂ = 235, C₂₃ = 110, C₃₃ = 336, C₄₄ = 105, C₅₅ = 70.1, C₆₆ = 79.6.", "A polycrystal, by Hill's mean: bulk modulus 137 GPa, shear modulus 85.8 GPa, Young's modulus 213 GPa, Poisson's ratio 0.24."]}, "run_times": {"this_calculation": ["HSE06+D3 relaxation in a fixed cell for the elastic constants, 7 runs (56 atoms, 8 k-points, spin-polarised): from 61 s (2 steps) to 2.5 min (5 steps) on 32 vCPUs, summing to 13 min."]}}